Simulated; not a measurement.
{"series": "CH3CHNCH3*, on the clean faces of conductors", "what_changes": "the face", "about": "These values are gathered from the members' own records, and the series may have further members that aren't given here. A pair of members is compared in the methods that have both. The methods disagree on it if two put it in opposite orders, each by more than any stated margin, and it's otherwise too close to tell if one is within that margin. Signs are counted likewise. A percentage is null where the mean size is within the margin. Agreement between methods doesn't show that they're right.", "quantities": [{"quantity": "the energy of CH3CHNCH3(g) → CH3CHNCH3*, in eV", "methods_and_checks": ["Plane-wave PAW DFT. rev-vdW-DF2 made the structures and vibrations, from starts that learned potentials proposed, and r²SCAN+rVV10, optB88-vdW and RPBE are single points on those structures. optB88-vdW is close kin to rev-vdW-DF2, so their agreement shows little, and RPBE has no dispersion, so it binds large fragments too weakly. A star marks what is adsorbed. Each fragment is alone in its cell on a clean face, where a film that grows is crowded and rough. Energies are electronic, with no zero-point energy unless they say so. Against 9 binding energies of H, O and small molecules on Ru, Rh and Ir, derived from measurements, the mean absolute error was 0.33 eV (29% of the mean size) in rev-vdW-DF2, 0.49 (43%) in r²SCAN+rVV10, 0.33 (29%) in optB88-vdW and 0.29 (25%) in RPBE. In rev-vdW-DF2, all of them were too strong. RPBE's error is mostly that of NH₃ and two alkanes, which it binds too weakly or not at all. In rev-vdW-DF2, 7 differences between them of over 0.2 eV (0.61 on average) were 25% off, and 100% had the right sign. So rev-vdW-DF2 missed our pass mark (0.2 eV and 25%, with differences under 50% off and 85% right in sign). Trends between faces are barely tested. No measured case had a halogen, a precursor or a large ligand, or was on Mo or a compound."], "members": [{"member": "Al₃Sc(111)", "rev-vdW-DF2": -1.78, "r²SCAN+rVV10": -1.93, "optB88-vdW": -1.82, "RPBE": -0.61}, {"member": "CoSi₂(110)", "rev-vdW-DF2": -1.66, "r²SCAN+rVV10": -1.87, "optB88-vdW": -1.74, "RPBE": -0.61}, {"member": "CsCl-type RuSi(110)", "rev-vdW-DF2": -1.1, "r²SCAN+rVV10": -1.22, "optB88-vdW": -1.12, "RPBE": -0.19}, {"member": "Cu(111)", "rev-vdW-DF2": -0.72, "r²SCAN+rVV10": -0.95, "optB88-vdW": -0.79, "RPBE": 0.2}, {"member": "IrAl(110)", "rev-vdW-DF2": -1.48, "r²SCAN+rVV10": -1.67, "optB88-vdW": -1.45, "RPBE": -0.25}, {"member": "IrSi(011)", "rev-vdW-DF2": -1.69, "r²SCAN+rVV10": -1.97, "optB88-vdW": -1.7, "RPBE": -0.72}, {"member": "MnP-type RhSi(011)", "rev-vdW-DF2": -1.58, "r²SCAN+rVV10": -1.77, "optB88-vdW": -1.62, "RPBE": -0.63}, {"member": "NiAl(100)", "rev-vdW-DF2": -2.46, "r²SCAN+rVV10": -2.66, "optB88-vdW": -2.55, "RPBE": -1.4}, {"member": "NiAl(110)", "rev-vdW-DF2": -0.98, "r²SCAN+rVV10": -1.09, "optB88-vdW": -1.04, "RPBE": -0.24}, {"member": "NiSi(010)", "rev-vdW-DF2": -2.23, "r²SCAN+rVV10": -2.61, "optB88-vdW": -2.23, "RPBE": -1.06}, {"member": "NiSi(111)", "rev-vdW-DF2": -2.23, "r²SCAN+rVV10": -2.52, "optB88-vdW": -2.23, "RPBE": -1.06}, {"member": "Ni₂Al₃(10-11)", "rev-vdW-DF2": -2.3, "r²SCAN+rVV10": -2.42, "optB88-vdW": -2.39, "RPBE": -1.36}, {"member": "RhAl(110)", "rev-vdW-DF2": -1.16, "r²SCAN+rVV10": -1.29, "optB88-vdW": -1.16, "RPBE": 0.05}, {"member": "Ru(10-11)", "rev-vdW-DF2": -2.28, "r²SCAN+rVV10": -2.59, "optB88-vdW": -2.15, "RPBE": -0.81}, {"member": "RuAl(100)", "rev-vdW-DF2": -1.43, "r²SCAN+rVV10": -1.33, "optB88-vdW": -1.54, "RPBE": -0.52}, {"member": "ScSi(010)", "rev-vdW-DF2": -1.56, "r²SCAN+rVV10": -1.66, "optB88-vdW": -1.66, "RPBE": -0.68}, {"member": "η₂-CuAl(001)", "rev-vdW-DF2": -1.81, "r²SCAN+rVV10": -1.8, "optB88-vdW": -1.96, "RPBE": -0.78}, {"member": "θ-CuAl₂(001)", "rev-vdW-DF2": -2.16, "r²SCAN+rVV10": -2.42, "optB88-vdW": -2.24, "RPBE": -1.15}, {"member": "θ-CuAl₂(101)", "rev-vdW-DF2": -1.35, "r²SCAN+rVV10": -1.51, "optB88-vdW": -1.44, "RPBE": -0.28}], "agreement": {"margin": 0.05, "all methods but RPBE": {"on_each_member's_sign": {"agree": 19, "disagree": 0}, "on_each_pair's_order": {"agree": 146, "disagree": 10, "too_close_to_tell": 15}}, "all methods": {"on_each_member's_sign": {"agree": 17, "disagree": 1, "too_close_to_tell": 1}, "on_each_pair's_order": {"agree": 135, "disagree": 17, "too_close_to_tell": 19}}, "r²SCAN+rVV10 against rev-vdW-DF2": {"on_each_member's_sign": {"agree": 19, "disagree": 0}, "on_each_pair's_order": {"agree": 152, "disagree": 5, "too_close_to_tell": 14}, "mean_difference": -0.175, "mean_absolute_difference_as_percent_of_the_mean_size": 11.1, "mean_absolute_difference_in_changes_between_members_as_percent_of_their_mean_size": 21.6}, "optB88-vdW against rev-vdW-DF2": {"on_each_member's_sign": {"agree": 19, "disagree": 0}, "on_each_pair's_order": {"agree": 157, "disagree": 1, "too_close_to_tell": 13}, "mean_difference": -0.0458, "mean_absolute_difference_as_percent_of_the_mean_size": 3.7, "mean_absolute_difference_in_changes_between_members_as_percent_of_their_mean_size": 11.9}, "RPBE against rev-vdW-DF2": {"on_each_member's_sign": {"agree": 17, "disagree": 1, "too_close_to_tell": 1}, "on_each_pair's_order": {"agree": 145, "disagree": 8, "too_close_to_tell": 18}, "mean_difference": 1.05, "mean_absolute_difference_as_percent_of_the_mean_size": 62.1, "mean_absolute_difference_in_changes_between_members_as_percent_of_their_mean_size": 31.7}}}]}